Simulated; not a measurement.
{"formula": "CoNi3", "space_group": "R-3m", "property": "surface energy and work function", "of": {"face": "(1 0 -1 1)", "terminations": ["Ni, with Ni at 0.53 Å and Co at 1.06 Å beneath it as cut", "Ni, with Co at 0.53 Å beneath it as cut"]}, "method": {"name": "r²SCAN on a slab", "program": "dft", "known_error": "In our r²SCAN tests on four faces of Fe and Ni, work functions were 0.25 to 1.0 eV too low, and Fe's mean surface energy matched measurement; other magnets' are untested."}, "notes": ["The slab was started in the crystal's magnetic order, and no other was tried at the face.", "The surface stress is rough: in our test on one face of a metal, it went from 0.8 to 1.9 N/m with the mesh and the thickness.", "The moments are sizes, for each element's outermost atoms, however deep those lie. Each is within a sphere whose radius is about 0.4 of its atom's shortest bond, so a change in that bond at the face changes the value by that alone.", "The cut breaks 45.2 Ni–Ni (2.45 to 2.47 Å), 10.0 Co–Co (2.45 Å) and 10.0 Co–Ni (2.47 Å) bonds per nm², for the two new faces together.", "The slab's two sides differ, so its energy and stress are their means, and any pair of numbers is in the order of the terminations.", "The slab is bare and stoichiometric. A learned potential (PET-OMat) chose its cut and starting positions, from which r²SCAN relaxed it, with its middle held. A reconstruction may have been missed, and no other thickness was tried.", "The remaining notes are on the crystal's structure and ground state.", "r²SCAN puts the magnetic metals Cr, Fe and Co too low in energy beside many of their compounds, so one that has been made can seem unstable, most of all where that element is among its competing phases.", "r²SCAN can give a metal moments that are too large, or that the real one lacks, and can choose the wrong order."], "values": {"mean_surface_energy_J_per_m2": 2.48, "work_function_eV": [4.66, 4.7], "mean_tensile_surface_stress_averaged_over_directions_N_per_m": 2.0, "outer_atoms_move_out_from_slab_middle_A": [{"Ni": -0.1}, {"Ni": -0.09}], "moment_within_spheres_of_topmost_atoms_μB": [{"Ni": 0.89, "Co": 2.04}, {"Ni": 0.86, "Co": 2.04}], "their_moment_within_spheres_in_the_crystal_μB": [{"Ni": 0.76, "Co": 1.97}, {"Ni": 0.78, "Co": 1.97}]}, "structure": {"cell": {"a": 2.454, "c": 24.272}, "sites": [["Co", "3a", 0, 0, 0], ["Ni", "3b", 0, 0, 0.5], ["Ni", "6c", 0, 0, 0.2502]], "relaxed_in": "r²SCAN", "starting_structure": "a calculated one from the Alexandria database", "slab": {"atoms": 20, "thickness_A": 10.6, "surface_cell": {"a": 2.45, "b": 8.21, "gamma": 98.6}}}, "ground_state": {"method": "r²SCAN", "program": "dft", "energy_above_hull_meV_per_atom": 16, "magnetic_order": "ferromagnetic"}, "notes_on_the_results": {"notes": ["Another cut of this face gives 2.47 J/m²."]}, "run_times": {"this_property": ["The learned potential PET-OMat, first guess at the structure, which DFT may not use (4 atoms): 13 s on 4 vCPUs (Intel Xeon).", "The learned potential PET-OMat, screening and relaxations of candidate slabs, 3 runs (at most 96 atoms): from 17 s (1 face) to 91 s (13 faces) on 16 vCPUs (Intel Xeon), summing to 2.3 min.", "r²SCAN relaxation in a fixed cell, 4 runs (spin-polarised, cell with vacuum, 4 steps): from 9 s (8 atoms, 225 k-points) to 2.3 min (40 atoms, 45 k-points) on 16 vCPUs (AMD EPYC), summing to 5.2 min.", "r²SCAN single point, 3 runs (spin-polarised): from 25 s (8 atoms, 529 k-points, cell with vacuum) to 86 s (4 atoms, 4,991 k-points) on 4 vCPUs (AMD EPYC), summing to 2.6 min.", "r²SCAN single point, 5 runs (spin-polarised): from 34 s (4 atoms, 5,313 k-points) to 4.9 min (40 atoms, 92 k-points, cell with vacuum) on 16 vCPUs, summing to 11 min.", "Together these used 5.3 vCPU-hours.", "These runs were for 4 cuts of its faces together."]}}